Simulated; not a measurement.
{"step": "Ni(CH2CHCH2)2* + H* → Ni(CH2CHCH2)* + CH3CHCH2*", "face": "δ-Ni₂Si(100)", "about": "Part of a network of reactions for the thermal atomic layer deposition of Ni2Si on itself. The slab was cut from the crystal at rev-vdW-DF2's lattice (a = 5.016, b = 3.715, c = 7.040 Å), and is 6.9 Å thick, with its lowest 44% of atoms held and Ni outermost. In rev-vdW-DF2 it had the lowest surface energy, by only 1 to 3%, of 57 endings of 9 low-index faces that aren't polar, each in its smallest cell, at chemical potentials midway between those of the film's equilibria with its two neighbouring solids. In rev-vdW-DF2's tests of this slab with Cl, CO and an adatom, a finer k-mesh than the energies' moved an energy of adsorption by up to 0.007 eV (0.5%), a wider cell (where the site was the same) by 0.009 eV (0.7%), and more held layers by 0.07 eV (5.0%), where the percentages are of those energies' mean size. The film is taken to be this form of the crystal, though it may grow in another, or be amorphous.", "method": "Plane-wave PAW DFT in our DFT code. rev-vdW-DF2 made the structures and vibrations, from starts that learned potentials proposed, and r²SCAN+rVV10, optB88-vdW and RPBE are single points on those structures. optB88-vdW is close kin to rev-vdW-DF2, so their agreement shows little, and RPBE has no dispersion, so it binds large fragments too weakly. A star marks what is adsorbed. Each fragment is alone in its cell on a clean face, where a film that grows is crowded and rough. Energies are electronic, with no zero-point energy unless they say so. The slab is Ni48Si24, with its lowest 32 atoms held, in a cell of 1.05 nm² by 25 Å, with a dipole correction. Its k-mesh is 2×2 shifted for structures and 3×3 for energies, which are extrapolated from a Gaussian smearing of 0.2 eV. Each energy had a search for lower electronic states. rev-vdW-DF2's also tested for a magnet, and the other methods have spin only where it found one. Wavenumbers are with the slab held still, so by the reduced mass the stretch of a bond to one of its atoms is too low, by up to about half where that atom is much the lighter. Reactants and products are each at their lowest found, and apart, from runs that aren't among those timed here. For a metal complex that any cycle doses, a whole silane, H2, O2, O3 and N2O, that is only among the forms in which it lands from the gas. Atoms count as bonded within 1.22 times the sum of their covalent radii plus 0.1 Å, and hollows of different stacking aren't told apart.", "search": "The learned potential PET-MAD began 64 scans, and refined the lowest. Another learned potential climbed from 32 copies of the lowest tops. A second search began from a low pose of Ni(CH2CHCH2)2* that DFT had relaxed. DFT tried 6 of the lowest paths, and a lower one may exist. Moves between sites and conformers are taken to be faster than the step. One calculator jumped between all these structures, which is the likely cause of any warning on its trajectory's energy.", "known_errors": ["Against 15 barriers of small molecules on Ru, Rh, Ir and NiAl, derived from measurements (three are those of functionals that match molecular beams, one of them RPBE), the mean absolute error was 0.41 eV (46% of the mean size) in rev-vdW-DF2, 0.50 (55%) in r²SCAN+rVV10, 0.35 (39%) in optB88-vdW and 0.16 (18%) in RPBE. On average rev-vdW-DF2 put the 7 from the gas 0.56 eV (77%) too low, the 5 splittings on the surface 0.29 eV (31%) too low and the 3 recombinations 0.28 eV (22%) too high. In rev-vdW-DF2, 29 differences between them of over 0.2 eV (0.87 on average) were 58% off, and 86% had the right sign. So rev-vdW-DF2 missed our pass mark (0.2 eV and 25%, with differences under 50% off and 85% right in sign). RPBE met it. Trends between faces are barely tested. No measured case had a halogen, a precursor or a large ligand, or was on Mo or a silicide.", "In all 26 whole reactions that were checked against tabulated enthalpies (of metal halides, carbonyls and RuO₄), all four methods put the way from the gaseous precursor to the film too far uphill, by a mean 1.6 to 1.9 eV a molecule (47% to 57% of the mean size). Their spread doesn't show this error, and how it's shared among the steps is unknown.", "A random 162 steps were searched again on PET-MAD alone, about three times as hard and from another seed. In rev-vdW-DF2 its top was over 0.1 eV lower (about 14% of a typical barrier) in 24, and that much higher in 11. Only 10 of the lower ones were converged saddles that lead to the products, and those were at most 0.5 eV lower.", "As a test of the program alone, VASP made r²SCAN+rVV10 single points on the same structures for 1099 steps of smaller fragments without spin. Its barriers differed from our DFT code's by a mean 0.004 eV (0.6% of their mean size), and by at most 0.03."], "outcome": "The top is a saddle that was converged on DFT's forces, with a negative curvature along its mode. DFT relaxations from its two sides gave the structures before and after it. Those could stop at 0.05 eV/Å, so either may be a shelf and no true minimum.", "top_above_the_reactants_eV": {"rev-vdW-DF2": 0.81, "r²SCAN+rVV10": 0.91, "optB88-vdW": 0.78, "RPBE": 0.84, "range": "0.13 eV, 16% of their mean size (0.13 eV without RPBE)"}, "reaction_energy_eV": {"rev-vdW-DF2": -0.56, "r²SCAN+rVV10": -0.59, "optB88-vdW": -0.64, "RPBE": -0.82, "range": "0.26 eV, 40% of their mean size (0.08 eV without RPBE)", "signs": "agree"}, "rates": {"about": "By transition-state theory, at kT/h over the highest in free energy of the top and the two sides, with no tunnelling, diffusion or count of equivalent paths. Where two fragments meet, a constant is per site, and is to be multiplied by both coverages. The adsorbate's atoms vibrate harmonically on a rigid slab, with imaginary modes and those under 50 cm⁻¹ raised to that, which understates the entropy of what is loosely bound.", "°C": [200, 300, 400], "forward": {"rev-vdW-DF2_zero_point_change_to_the_top_eV": -0.01, "rev-vdW-DF2_prefactor_over_the_top_at_300_°C_per_s": "5.4e+12", "log10_rate_constant_per_s": {"rev-vdW-DF2": [4.2, 5.7, 6.8], "r²SCAN+rVV10": [3.1, 4.8, 6.0], "optB88-vdW": [4.5, 6.0, 7.0], "RPBE": [3.8, 5.4, 6.5], "range": [1.4, 1.2, 1.0], "range_without_RPBE": [1.4, 1.2, 1.0]}}, "backward": {"rev-vdW-DF2_zero_point_change_to_the_top_eV": -0.17, "rev-vdW-DF2_prefactor_over_the_top_at_300_°C_per_s": "5.3e+11", "log10_rate_constant_per_s": {"rev-vdW-DF2": [-1.1, 1.2, 2.8], "r²SCAN+rVV10": [-2.5, 0.0, 1.8], "optB88-vdW": [-1.6, 0.8, 2.4], "RPBE": [-4.2, -1.4, 0.6], "range": [3.1, 2.6, 2.2], "range_without_RPBE": [1.4, 1.2, 1.0]}}}, "in_rev-vdW-DF2": {"apart": {"Ni(CH2CHCH2)2*": "Ni to 3 Ni and 2 Si; C to 1 Ni (×4); C to 2 Ni; H to 1 Ni", "H*": "H to 2 Ni", "Ni(CH2CHCH2)*": "Ni to 3 Ni and 2 Si; C to 1 Ni (×3)", "CH3CHCH2*": "C to 1 Ni (×2)"}, "along_the_path": {"before": {"eV_against_the_top_on_the_structures_mesh": -0.4, "parting_Ni1–C15_Å": 2.1, "forming_C15–H18_Å": 2.72, "bonded": "Ni to 2 Ni and 2 Si; C to 1 Ni (×4); H to 1 Ni (×2); C to 2 Ni"}, "top": {"eV_against_the_top_on_the_structures_mesh": 0.0, "parting_Ni1–C15_Å": 2.14, "forming_C15–H18_Å": 1.65, "bonded": "Ni to 2 Ni and 2 Si; C to 1 Ni (×5); H to 1 Ni"}, "after": {"eV_against_the_top_on_the_structures_mesh": -0.94, "parting_Ni1–C15_Å": 4.03, "forming_C15–H18_Å": 1.1, "bonded": "Ni to 3 Ni and 2 Si; C to 1 Ni (×4); C to 2 Ni"}}, "at_the_top": {"bonds_to_the_slab_Å": {"Ni1–Si(s)": [2.23, 2.41], "Ni1–Ni(s)": [2.5, 2.66], "C2–Ni(s)": [2.05], "C5–Ni(s)": [2.16], "C7–Ni(s)": [2.2], "H9–Ni(s)": [1.77], "C10–Ni(s)": [2.06], "C13–Ni(s)": [2.15]}, "own_bonds_Å": {"C2–C5": 1.41, "Ni1–C7": 2.14, "C5–C7": 1.47, "C7–H9": 1.15, "C10–C13": 1.4, "Ni1–C15": 2.14, "C13–C15": 1.47, "Ni1–H18": 1.6}, "bader_charge_e": -0.44, "bader_charges_e": {"Ni1": 0.16, "C2": -0.14, "C5": -0.09, "C7": -0.22, "C10": -0.12, "C13": -0.08, "C15": -0.14}, "work_function_eV": {"clean": 4.95, "with_it": 4.12}, "d_band_centre_of_the_bonded_atoms_when_clean_eV": -1.58, "largest_move_of_a_slab_atom_Å": 0.62, "wavenumbers_cm-1": "823i 86 95 112 121 157 164 187 209 220 285 296 359 368 392 435 454 456 640 660 683 721 737 859 881 884 894 915 922 950 981 1046 1089 1165 1177 1207 1222 1361 1368 1385 1386 1449 1455 1474 2452 2982 3001 3007 3014 3017 3028 3043 3102 3103", "structure_Å": "Ni1 0.00 0.00 0.57; C2 1.21 3.52 1.92; H3 2.29 3.68 1.83; H4 0.65 4.34 2.38; C5 0.70 2.22 2.05; H6 -0.27 2.11 2.55; C7 1.44 0.97 1.81; H8 1.36 0.22 2.61; H9 2.56 1.20 1.72; C10 -3.28 0.59 1.84; H11 -2.76 1.55 1.98; H12 -4.35 0.62 2.03; C13 -2.59 -0.62 1.98; H14 -3.18 -1.53 2.16; C15 -1.14 -0.70 2.24; H16 -0.78 0.18 2.78; H17 -0.85 -1.61 2.79; H18 -0.41 -1.49 0.99; Ni(s) -1.02 -0.61 -1.81; Ni(s) 0.82 1.17 -1.48; Si(s) 1.43 -1.06 -0.78; Si(s) -1.34 1.57 -0.67; Ni(s) 0.32 3.12 0.12; Ni(s) 2.72 0.68 0.04; Ni(s) -2.91 -0.05 -0.07"}}, "run_times": ["a search for a fragment's poses with the learned potential PET-MAD (89 atoms): 1,311 s on 16 vCPUs (AMD EPYC).", "a search for a step's saddles with the learned potential PET-MAD, 2 runs (90 atoms): 1,662 to 4,540 s each on 16 vCPUs (AMD EPYC, Intel Xeon).", "rev-vdW-DF2 search for a saddle and its ends in our DFT code, with the learned potential PET-MAD choosing the steps, 3 runs (90 atoms): 452 to 1,348 s each on 16 vCPUs (AMD EPYC).", "rev-vdW-DF2 relaxation of a slab in our DFT code (72 atoms): 23 s on 16 vCPUs (AMD EPYC).", "rev-vdW-DF2 single point on a slab in our DFT code, with a search for lower electronic states, 3 runs (72 to 90 atoms): 17 to 393 s each on 16 vCPUs (AMD EPYC, Intel Xeon).", "r²SCAN+rVV10 single point on a slab in our DFT code, with a search for lower electronic states, 2 runs (72 to 90 atoms): 100 to 164 s each on 16 vCPUs (AMD EPYC).", "optB88-vdW single point on a slab in our DFT code, with a search for lower electronic states, 2 runs (72 to 90 atoms): 37 to 47 s each on 16 vCPUs (AMD EPYC).", "RPBE single point on a slab in our DFT code, with a search for lower electronic states, 2 runs (72 to 90 atoms): 30 to 62 s each on 16 vCPUs (AMD EPYC).", "searches for saddles and their ends with a learned potential, and not DFT (90 atoms): 41 s on one shared H100.", "rev-vdW-DF2 force constants of an adsorbate by finite differences in our DFT code, 3 runs (90 atoms): 538 to 896 s each on 16 vCPUs (AMD EPYC, Intel Xeon)."]}